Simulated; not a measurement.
{"formula": "RbTl2PaSe4", "space_group": "P2/m", "property": "band gap", "method": {"name": "HSE06, without phonons or spin–orbit coupling, but for the values that name the coupling", "program": "dft", "known_error": "In our three tests on gaps that end in an empty f level, HSE06 without spin–orbit coupling lay 0 to 1.1 eV above the measured optical gap."}, "notes": ["HSE06's band edges were sought on its k-mesh, at points where the ground state's bands lie at or near their edges, and where its own levels pointed to a narrower gap. So a place that symmetry doesn't fix is usually taken from those bands, and is only rough.", "The change that spin–orbit coupling makes to the gap is from HSE06 made self-consistent with it.", "Coordinates of k are in the reciprocal axes of the conventional cell.", "The remaining notes are on the crystal's structure and ground state.", "Few compounds of Pa have been made, so a missing competing phase is likelier than usual.", "The ground state's two gaps alone don't show whether spin–orbit coupling has inverted the bands."], "structure": {"cell": {"a": 7.872, "b": 4.309, "c": 7.996, "beta": 108.5}, "sites": [["Rb", "1a", 0, 0, 0], ["Tl", "1e", 0.5, 0.5, 0], ["Tl", "1g", 0.5, 0, 0.5], ["Pa", "1f", 0, 0.5, 0.5], ["Se", "2m", 0.2106, 0, 0.7022], ["Se", "2n", 0.2163, 0.5, 0.3006]], "relaxed_in": "r²SCAN+rVV10", "starting_structure": "a calculated one from the Alexandria database"}, "values": {"band_gap_eV": 1.29, "gap_type": "indirect", "valence_top_at": "zone-boundary point k = (0.5, 0, 0)", "conduction_bottom_at": "near k = (0.5, 0.33, −0.5)", "least_direct_gap_eV": 1.71, "least_direct_gap_at": "zone-boundary point k = (0, 0.5, 0)", "band_gap_with_spin_orbit_eV": 0.99, "least_direct_gap_with_spin_orbit_eV": 1.38}, "ground_state": {"method": "r²SCAN+rVV10", "program": "dft", "energy_above_hull_meV_per_atom": 40, "band_gap_eV": 0.69, "band_gap_with_spin_orbit_eV": 0.45, "magnetic_order": "none"}, "run_times": {"this_property": ["HSE06 single point with band energies, 3 runs (8 atoms): from 37 s (16 k-points, bands at 2 k-points) to 3.3 min (72 k-points, bands at 5 k-points) on 16 vCPUs (Intel Xeon), summing to 6.4 min.", "HSE06+SOC single point with band energies (8 atoms, 45 k-points, bands at 3 k-points): 2.9 min on 32 vCPUs (AMD EPYC).", "Together these used 3.2 vCPU-hours."]}}